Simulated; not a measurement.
{"film": "RhSi", "face": "MnP-type RhSi(011)", "precursor": "RhCp(CO)2", "co_reactants": ["SiCl4", "H2"], "abbreviations": {"CpH": "cyclopentadiene, C5H6", "Cp": "cyclopentadienyl, C5H5"}, "about": "A calculated cycle of thermal atomic layer deposition (ALD), in growth on one face of the film itself, so it says nothing of nucleation on another material. Its values are calculated, and use a measurement only where they say so. The precursor and the process may never have been tried, and volatility wasn't calculated. * marks an adsorbed species, (g) a gas and (s) a solid. Formulas show which atoms are joined, and no multiple bonds.", "caveat": "In rev-vdW-DF2's tests of this slab with Cl, CO and an adatom, a finer k-mesh than the energies' moved an energy of adsorption by up to 0.02 eV (1.2%), and more held layers by 0.05 eV (3.8%), where the percentages are of those energies' mean size. The film is taken to be this form of the crystal, though it may grow in another, or be amorphous.", "series": ["Thermal ALD on MnP-type RhSi(011) with SiCl4 and then H2, in which the metal's precursor changes", "Thermal ALD on MnP-type RhSi(011) from RhCp(CO)2, in which the co-reactant changes", "Thermal ALD from RhCp(CO)2 and SiCl4 and then H2, in which the film or its face changes"], "conditions": "RhCp(CO)2 at 10 Pa for 2 s, then SiCl4 at 100 Pa for 10 s, then H2 at 100 Pa for 10 s, each followed by 5 s in vacuum.", "method": {"slab": "The slab was cut from the crystal at rev-vdW-DF2's lattice (a = 5.570, b = 3.107, c = 6.393 Å), and is 7.0 Å thick, with its lowest 50% of atoms held and Si outermost. In rev-vdW-DF2 it had the lowest surface energy of 38 endings of 9 low-index faces that aren't polar, each in its smallest cell, at chemical potentials midway between those of the film's equilibria with its two neighbouring solids.", "dft": "Plane-wave PAW DFT in our DFT code. Each adsorbed fragment and each step was calculated alone on a slab about 11 to 14 Å wide. Learned potentials proposed poses and paths, and rev-vdW-DF2 gave the structures and the adsorbates' harmonic vibrations. r²SCAN+rVV10, optB88-vdW and RPBE are single points on those. optB88-vdW is close kin to rev-vdW-DF2, so their agreement shows little. RPBE has no dispersion, and can leave a molecule unbound on those structures, which acts as a false barrier to its landing, so its kinetics means little for bulky precursors.", "network": "The steps were listed by rule: the loss of each ligand, the scissions of small fragments, chosen transfers of H and of ligands, and the ways to volatile products. A step outside that list may be faster. A metal complex or silane that any of our cycles doses is taken only in the pose in which it lands, even where a step makes it on the face. Some have a form that is lower by 0.2 to about 2 eV, so such a step can be far too slow. A larger ligand breaks down only by the one or two routes that a rough search with the learned potential PET-MAD found easiest, and takes H in one order. That choice matters: for one Ru precursor, adding other cycles' carbon fragments cut the growth 7 to 600 times, and the precursor's own deposition thousands of times.", "rates": "Harmonic transition-state theory, on the adsorbates' own modes less a saddle's lowest, with those under 50 cm⁻¹ raised to that, and ideal gases with their full entropy. There's no tunnelling, and equivalent paths count once. Diffusion and a molecule's landing in its adsorbed state are assumed to have no barrier. An atom joins or leaves a solid, with no barrier, as a bare adatom. On a flat face a lone one usually lies well above the solid, so the last ligand may leave more easily at a real step or island. A metal atom can also do so with one of the face's O, as at a kink, and in a further run with one halogen. Either can give etching, which may or may not be real. Where DFT's layers of a compound film's own elements, or of Al or Zn, gather into islands, atoms also pass straight between those and the solids, which can speed etching as well as growth, though a step's values are a lone adatom's. Other atoms first have to leave theirs.", "simulation": "Our own mean-field rate equations, with 15 sites a nm² and nothing fitted to measurements, ran from the clean face for up to 100 cycles. Residues can go on building up for thousands, so even a growth that isn't marked as still changing may later fall, or stop. By-products never return, one with a metal, Si or B but no C or H leaves no faster than its vapour pressure in that functional allows (where it isn't also a reactant, and the calculated solids and 100 Pa of O2 can make it up; RPBE's is often many powers of ten above the others', and can give false etching), and the face keeps its structure. In a cycle, residues stay on top and block the face, and a solid that their chemical potentials favour is only noted. The precursor was also run by itself, on the steps that all its cycles on this face share, and once more with its metal's carbides, nitrides, oxides and phosphides free to grow and one atomic layer of the film within reach. Any carbon of its own can also become graphite, with no barrier, in a third such run, and in no other. In those three its own O, and its N except on a nitride, are crowded as its other fragments are. No other solid has a surface of its own, so the model can miss the growth of an oxide that ends a real window. The cycles ended sooner only where they repeated exactly, or were very slow to integrate. Any others are marked as still changing if their deposit varied by over 5% plus 0.005 atoms a nm² in the last 30, unless they swing. A swing's mean can depend on the time steps. The metal and each calculated compound of the film's two elements can grow, with no barrier to nucleation or to mixing, though a bare metal atom reaches a compound only through its pure solid, and one atomic layer of the earlier film can react in each cycle, or in the whole of a reactant's run by itself. Many windows rest on that depth. Si or B that nothing takes up stays adsorbed, so its dose limits itself by assumption. Bare foreign adatoms that are under 1e-20 a site name no solid, unless the face also holds islands of them, or bare carbon chains. A gas whose solids weren't calculated is assumed to have another halide's vapour pressure: RhCl3 takes RhI3's. In rev-vdW-DF2 at 300 °C, 37 pairs of one metal's like chlorides, bromides and iodides, of which at least one was under 100 Pa, differed by a mean 0.8 powers of ten (6% of the free energy of vaporisation), and Mo's and Rh's fluorides by up to 4.", "crowding": "A fragment's binding weakens as in DFT's layers of it, or of one with the same two or more atoms other than H, and steeply beyond the densest, which a small cell can make too sharp for a large ligand. Any other, and NH3, is raised by the layer's spreading pressure times its van der Waals footprint, and if it's volatile by at most its binding. Any attraction in DFT's layers is left out, unless single atoms gather into islands. A gas with a calculated vapour pressure counts as volatile above 1e-4 Pa, a sharp switch that can itself start or stop the growth. Only this cycle's own layers lend their curves, so another cycle on this face may crowd the same fragment differently. A molecule that may lie on top of the layer takes almost no room, so one that evaporates slowly can pile up past a layer. A metal complex's saddle is raised as its reactants are, and any other by the mean of its two sides. There are no hydrogen bonds between unlike species, so NH3 and H2O are hindered too much. In 5678 of our rev-vdW-DF2 calculations of a fragment or a saddle in a layer of another, made after this rule was chosen, the mean rise was 0.52 eV, and 0.80 eV by this rule, whose mean error was 0.50 eV (77% of the rises' mean size). 40% of those layers were of O, CO, Cl or F, and 75% on pure metals. A full layer can jam, since a step's products need their whole size in it, which can give a false lack of growth. Growth can be very sensitive to those sizes: making one residue 7% smaller cut one cycle's a hundredfold, and giving fragments that differ only in H their own sizes, in place of one, moved some onsets by over 200 K, in several functionals alike. The model also assumes that H crowds only H, that bare metal atoms crowd only each other, that a co-reactant's own O, N, halogen, Si, B, Al or Zn species crowd only each other (but for O beside a halide or oxide precursor), and that all the rest crowd each other. In DFT's layers those groups do crowd each other. The assumption stands in for a real layer's defects and for reactions on top of it, so the groups' amounts can add up to more than a real face holds. One further run has a single group. Where a layer was calculated in two cells, and its lone fragment binds more strongly in the wider one than in the narrower, that gain is left out, as is any smaller repulsion."}, "checks_against_measurements": ["This model missed our pass mark against published processes (70% of each outcome right, and temperatures within 50 K, better than guessing their median and 75% in order). So did an earlier version, whose cases guided its changes. It ran at its own doses, on flat faces, and is fitted to no case, but wasn't built blind to any. Growth counted, self-limited or not, at any temperature that the paper tried, unless one foreign solid stayed favoured. The figures are rev-vdW-DF2's. Its new cases are too few for a pass. Of 6 processes that grew the metal, it grew it in 3, but all of those are just old cases with one more dose. In 6 that grew an oxide or a nitride, it grew no metal, but nothing else either. For 7 precursors, its temperatures of decomposition were a mean 219 K from the published ones (42% of the absolute temperature; +162 K with its sign), or 120 K (23%; +40 K) if their carbon can become graphite, against 85 K for guessing their median. Many of the published ones are only upper bounds, and one is disputed. On the old cases, which are no test of the changes, it grew the metal in 19 of the 24 that did (RPBE in 4, and rev-vdW-DF2 in 2 if every adsorbate crowds every other), and wrongly in 3 of the 11 that didn't. It was off by 78 K (16%; +58 K) in 18 lowest reported temperatures of growth, against 47 K for guessing, and by 267 K (50%; +255 K) in 8 of decomposition, or 126 K (24%; +37 K) with graphite, against 86 K. Temperatures outside 50 to 650 °C count as those ends, and without graphite 9 of the 15 precursors didn't decompose below 650 °C. Most of the processes that grew the metal burn the ligands of Ru, Rh or Ir, and none confirms the model's growth from a chloride, or of a silicide or an aluminide.", "Against the tabulated enthalpies of 26 whole reactions of 12 precursors (halides, carbonyls and RuO₄), for each molecule of precursor, the mean absolute error was 1.57 eV (47% of the mean size) in rev-vdW-DF2, 1.59 (47%) in r²SCAN+rVV10, 1.94 (57%) in optB88-vdW and 1.76 (52%) in RPBE. Every one was too far uphill in every method, so the methods' spread doesn't show this error. VASP repeated three of them in all but RPBE, and was a further 0.05 to 0.36 eV uphill (2% to 13% of the error). In rev-vdW-DF2, 93 differences between them of over 0.3 eV (5.1 on average) were 15% off, and 95% had the right sign. So rev-vdW-DF2 missed our pass mark (0.5 eV and 15%). For 3 that burn two precursors' ligands, the mean absolute error was 5.53 eV (8.9% of the mean size) in rev-vdW-DF2, 4.46 (7.1%) in r²SCAN+rVV10, 5.67 (9.1%) in optB88-vdW and 4.88 (7.8%) in RPBE. So rev-vdW-DF2 missed our pass mark (the same).", "Against 15 barriers of small molecules on Ru, Rh, Ir and NiAl, derived from measurements (three are those of functionals that match molecular beams, one of them RPBE), the mean absolute error was 0.41 eV (46% of the mean size) in rev-vdW-DF2, 0.50 (55%) in r²SCAN+rVV10, 0.35 (39%) in optB88-vdW and 0.16 (18%) in RPBE. On average rev-vdW-DF2 put the 7 from the gas 0.56 eV (77%) too low, the 5 splittings on the surface 0.29 eV (31%) too low and the 3 recombinations 0.28 eV (22%) too high. In rev-vdW-DF2, 29 differences between them of over 0.2 eV (0.87 on average) were 58% off, and 86% had the right sign. So rev-vdW-DF2 missed our pass mark (0.2 eV and 25%, with differences under 50% off and 85% right in sign). RPBE met it. Trends between faces are barely tested. No measured case had a halogen, a precursor or a large ligand, or was on Mo or a silicide.", "Against 9 binding energies of H, O and small molecules on Ru, Rh and Ir, derived from measurements, the mean absolute error was 0.33 eV (29% of the mean size) in rev-vdW-DF2, 0.49 (43%) in r²SCAN+rVV10, 0.33 (29%) in optB88-vdW and 0.29 (25%) in RPBE. In rev-vdW-DF2, all of them were too strong. RPBE's error is mostly that of NH₃ and two alkanes, which it binds too weakly or not at all. In rev-vdW-DF2, 7 differences between them of over 0.2 eV (0.61 on average) were 25% off, and 100% had the right sign. So rev-vdW-DF2 missed our pass mark (0.2 eV and 25%, with differences under 50% off and 85% right in sign). Trends between faces are barely tested. No measured case had a halogen, a precursor or a large ligand, or was on Mo or a compound."], "this_network": {"fragments": 83, "steps": {"with a saddle": 115, "with no saddle on their lowest proposed path": 2, "with an estimated top": 5, "dropped, since a fragment of theirs falls apart by itself": 1}, "layers": 18}, "how_steps_are_given": "Each functional's list is the reaction energy and the barrier (electronic, in eV), and log10 of the rate constant per second at 200, 300 and 400 °C. All are for the bare face, and count from reactants that lie apart, so crowding changes them. A rate is the constant times each reactant's coverage, and a landing's is for one site at its dose's pressure. The bonds and the prefactor are rev-vdW-DF2's, and the prefactor goes with the electronic barrier at 300 °C. The lists of fastest steps rank only scissions, chosen transfers and desorption, and not additions or most other reverse steps, which may be faster.", "cycle": {"simulation": "rev-vdW-DF2's at 350 °C", "outcome": "self-limited growth, off the film's composition", "its last cycle's balance for each Rh atom, to two figures, without traces but with side reactions, which an endless supply of gas can make huge": "RhCp(CO)2(g) + 0.15 SiCl4(g) + 0.81 H2(g) → 0.15 Rh2Si(s) + 0.69 Rh(s) + CpH(g) + 2 CO(g) + 0.61 HCl(g)", "route": "One closed route along that cycle's net flows, for one unit of Rh. Others run beside it, so its net reaction needn't be the balance. On balance this route takes up no SiCl4.", "net": {"reaction": "RhCp(CO)2(g) + 1/2 H2(g) → Rh(s) + CpH(g) + 2 CO(g)", "electronic energy, and free energy at 200, 300 and 400 °C with each gas at 1 bar, in eV": {"rev-vdW-DF2": [1.35, 0.25, 0.03, -0.18], "r²SCAN+rVV10": [1.46, 0.37, 0.15, -0.07], "optB88-vdW": [1.27, 0.17, -0.05, -0.26], "RPBE": [1.35, 0.25, 0.03, -0.18]}, "agreement": "The functionals disagree on the sign at 300 °C, where they differ by up to 0.20 eV.", "by_other_methods": {"about": "Enthalpy at 298 K, partly from measurement. The gases and the solid's free atoms are in each method, in Gaussians, with rev-vdW-DF2's vibrations. The atoms condense by their elements' measured enthalpies of sublimation (CRC Handbook, 2000), and a compound forms from its elements in rev-vdW-DF2. It has no spin–orbit coupling, whose lowering of a heavy atom would put deposition further downhill. No rate or simulation uses it. Against the tabulated enthalpies of 12 reductions of gaseous halides and oxides by H₂, the mean absolute error was 0.46 eV (20% of the mean size) in ωB97M-V, 0.55 (23%) in ωB97M(2) and 0.35 (15%) in CCSD(T). So ωB97M-V missed our pass mark (0.5 eV and 15%). On the 26 reactions by which the slabs' methods were checked, the mean absolute error was 0.72 eV (21% of the mean size) in ωB97M-V, 0.85 (25%) in ωB97M(2) and 0.32 (9.4%) in CCSD(T). On the 3 that burn ligands, the mean absolute error was 1.68 eV (2.7% of the mean size) in ωB97M-V, 1.68 (2.7%) in ωB97M(2) and 0.32 (2.1%) in CCSD(T) (on the 1 that gave a value). No scored case had Rh or Ir.", "enthalpy_at_25_°C_eV": {"CCSD(T)": 0.73, "ωB97M-V": 0.26, "ωB97M(2)": 1.03}}}, "doses": [{"dose": "RhCp(CO)2", "sum": "RhCp(CO)2(g) → Rh(cyclo[CCHCHCHCH])* + 2 CO(g) + 1/2 H2(g)", "steps": [{"step": "RhCp(CO)2(g) → RhCp(CO)2*", "rev-vdW-DF2": [-1.97, 0.0, 3.7, 3.7, 3.7], "r²SCAN+rVV10": [-2.22, 0.0, 3.7, 3.7, 3.7], "optB88-vdW": [-2.02, 0.0, 3.7, 3.7, 3.7], "RPBE": [-0.45, 0.0, 2.6, 2.0, 1.5]}, {"step": "RhCp(CO)2* → RhCp(CO)* + CO*", "rev-vdW-DF2": [-0.68, 0.45, 8.7, 9.5, 10.1], "r²SCAN+rVV10": [-0.69, 0.48, 8.4, 9.3, 9.9], "optB88-vdW": [-0.59, 0.43, 9.0, 9.7, 10.2], "RPBE": [-0.66, 0.48, 8.4, 9.2, 9.8], "bonds_at_the_saddle": "Rh–C 2.80 Å", "log10_prefactor": 13.5}, {"step": "RhCp(CO)* → Rh(Cp)* + CO*", "rev-vdW-DF2": [-0.11, 0.05, 12.2, 12.3, 12.3], "r²SCAN+rVV10": [-0.08, 0.04, 12.3, 12.3, 12.4], "optB88-vdW": [-0.12, 0.03, 12.4, 12.4, 12.5], "RPBE": [-0.27, 0.0, 12.8, 12.7, 12.7], "bonds_at_the_saddle": "Rh–C 2.44 Å", "log10_prefactor": 12.7}, {"step": "Rh(Cp)* → Rh(cyclo[CCHCHCHCH])* + H*", "rev-vdW-DF2": [0.37, 1.66, -4.0, -1.1, 0.9], "r²SCAN+rVV10": [0.38, 1.82, -5.6, -2.5, -0.3], "optB88-vdW": [0.35, 1.7, -4.4, -1.5, 0.6], "RPBE": [0.83, 2.05, -8.1, -4.5, -2.0], "bonds_at_the_saddle": "C–H 1.75 Å", "log10_prefactor": 13.5}, {"step": "CO* → CO(g)", "times": "2", "rev-vdW-DF2": [1.28, 1.28, 3.1, 5.3, 6.8], "r²SCAN+rVV10": [1.32, 1.32, 2.7, 5.0, 6.5], "optB88-vdW": [1.23, 1.23, 3.6, 5.7, 7.2], "RPBE": [0.81, 0.81, 8.1, 9.4, 10.4], "log10_prefactor": 16.6}, {"step": "2 H* → H2*", "times": "1/2", "note": "Its top is the highest of several saddles.", "rev-vdW-DF2": [0.52, 0.73, 6.4, 7.7, 8.5], "r²SCAN+rVV10": [0.69, 0.84, 5.3, 6.7, 7.7], "optB88-vdW": [0.55, 0.88, 4.9, 6.4, 7.5], "RPBE": [0.46, 0.84, 5.3, 6.7, 7.7], "bonds_at_the_saddle": "H–H 1.30 Å", "log10_prefactor": 14.1}, {"step": "H2* → H2(g)", "times": "1/2", "rev-vdW-DF2": [0.05, 0.05, 11.7, 11.7, 11.6], "r²SCAN+rVV10": [0.05, 0.05, 11.7, 11.7, 11.6], "optB88-vdW": [0.07, 0.07, 11.6, 11.5, 11.5], "RPBE": [-0.01, 0.0, 12.4, 12.3, 12.1], "log10_prefactor": 12.2}]}, {"dose": "H2", "sum": "Rh(cyclo[CCHCHCHCH])* + H2(g) → Rh(s) + CpH(g)", "steps": [{"step": "Rh(cyclo[CCHCHCHCH])* → Rh* + cyclo[CCHCHCHCH]*", "rev-vdW-DF2": [1.17, 1.65, -3.7, -0.7, 1.4], "r²SCAN+rVV10": [1.27, 1.78, -5.1, -1.9, 0.4], "optB88-vdW": [1.08, 1.58, -3.0, -0.2, 1.9], "RPBE": [1.17, 1.59, -3.1, -0.2, 1.8], "bonds_at_the_saddle": "Rh–C 2.51 Å", "log10_prefactor": 13.8}, {"step": "H2(g) → H2*", "rev-vdW-DF2": [-0.05, 0.0, 5.8, 5.7, 5.7], "r²SCAN+rVV10": [-0.05, 0.0, 5.8, 5.7, 5.7], "optB88-vdW": [-0.07, 0.0, 5.8, 5.7, 5.7], "RPBE": [0.01, 0.01, 5.8, 5.7, 5.7]}, {"step": "H2* → 2 H*", "note": "Its top is the highest of several saddles.", "rev-vdW-DF2": [-0.52, 0.21, 8.6, 8.8, 9.0], "r²SCAN+rVV10": [-0.69, 0.15, 9.3, 9.4, 9.5], "optB88-vdW": [-0.55, 0.32, 7.4, 7.8, 8.1], "RPBE": [-0.46, 0.39, 6.7, 7.3, 7.7], "bonds_at_the_saddle": "H–H 1.30 Å", "log10_prefactor": 10.7}, {"step": "cyclo[CCHCHCHCH]* + H* → (Cp)*", "rev-vdW-DF2": [-0.29, 0.89, 4.0, 5.6, 6.7], "r²SCAN+rVV10": [-0.2, 1.11, 1.7, 3.7, 5.1], "optB88-vdW": [-0.28, 0.99, 3.0, 4.8, 6.0], "RPBE": [-0.39, 1.0, 2.9, 4.7, 5.9], "bonds_at_the_saddle": "C–H 1.78 Å", "log10_prefactor": 13.5}, {"step": "(Cp)* + H* → CpH*", "rev-vdW-DF2": [-0.48, 0.59, 6.4, 7.4, 8.1], "r²SCAN+rVV10": [-0.51, 0.64, 6.0, 7.0, 7.8], "optB88-vdW": [-0.42, 0.74, 4.9, 6.1, 7.0], "RPBE": [-0.36, 0.81, 4.1, 5.5, 6.4], "bonds_at_the_saddle": "C–H 1.64 Å", "log10_prefactor": 12.6}, {"step": "CpH* → CpH(g)", "rev-vdW-DF2": [1.77, 1.77, 0.4, 3.5, 5.7], "r²SCAN+rVV10": [2.01, 2.01, -2.1, 1.4, 3.9], "optB88-vdW": [1.75, 1.75, 0.6, 3.7, 5.8], "RPBE": [0.64, 0.64, 12.4, 13.1, 13.1], "log10_prefactor": 19.1}, {"step": "Rh* → Rh(s)", "reaction_energy_eV": {"rev-vdW-DF2": -0.7, "r²SCAN+rVV10": -0.77, "optB88-vdW": -0.65, "RPBE": -0.54}}]}]}, "competing_reactions": {"fastest_steps_of_each_reactant_and_ligand": {"RhCp(CO)2*": [{"step": "RhCp(CO)2* → RhCp(CO)* + CO*", "values": "as above"}, {"step": "RhCp(CO)2* → Rh(CO)2* + (Cp)*", "rev-vdW-DF2": [-0.95, 8.8, 9.3, 9.7], "r²SCAN+rVV10": [-0.96, 0.35, 8.7, 9.3, 9.7], "optB88-vdW": [-0.94, 0.35, 8.7, 9.3, 9.7], "RPBE": [-0.89, 0.56, 6.4, 7.4, 8.1], "bonds_at_the_saddle": "Rh–C 2.15 Å", "log10_prefactor": 12.3}, {"step": "RhCp(CO)2* + H* → Rh(CO)2* + CpH*", "note": "Its top isn't a converged saddle, but is held where a learned potential's was.", "rev-vdW-DF2": [-1.43, 2.3, 4.1, 5.3], "r²SCAN+rVV10": [-1.47, 1.06, 1.6, 3.4, 4.8], "optB88-vdW": [-1.36, 1.13, 0.7, 2.8, 4.2], "RPBE": [-1.25, 1.33, -1.3, 1.1, 2.8], "log10_prefactor": 12.7}, {"step": "RhCp(CO)2* → RhCp(CO)2(g)", "rev-vdW-DF2": [1.97, 1.97, -2.0, 1.5, 3.9], "r²SCAN+rVV10": [2.22, 2.22, -4.7, -0.7, 2.1], "optB88-vdW": [2.02, 2.02, -2.5, 1.1, 3.6], "RPBE": [0.45, 0.45, 13.0, 13.1, 13.1], "log10_prefactor": 18.8}], "SiCl4*": [{"step": "SiCl4* → SiCl4(g)", "rev-vdW-DF2": [0.43, 0.43, 11.7, 12.3, 12.6], "r²SCAN+rVV10": [0.51, 0.51, 10.9, 11.6, 12.1], "optB88-vdW": [0.56, 0.56, 10.4, 11.2, 11.7], "RPBE": [-0.28, 0.0, 13.0, 13.1, 13.1], "log10_prefactor": 16.1}, {"step": "SiCl4* → SiCl3* + Cl*", "rev-vdW-DF2": [-1.37, 0.88, 3.3, 4.9, 6.0], "r²SCAN+rVV10": [-1.42, 1.02, 1.8, 3.7, 5.0], "optB88-vdW": [-1.32, 0.88, 3.3, 4.9, 6.0], "RPBE": [-0.91, 1.16, 0.3, 2.5, 4.0], "bonds_at_the_saddle": "Cl–Si 2.15 Å", "log10_prefactor": 12.6}], "H2*": [{"step": "H2* → H2(g)", "values": "as above"}, {"step": "H2* → 2 H*", "values": "as above"}], "(Cp)*": [{"step": "(Cp)* → cyclo[CCHCHCHCH]* + H*", "rev-vdW-DF2": [0.29, 1.19, 1.5, 3.4, 4.8], "r²SCAN+rVV10": [0.2, 1.31, 0.2, 2.4, 3.9], "optB88-vdW": [0.28, 1.27, 0.6, 2.8, 4.3], "RPBE": [0.39, 1.39, -0.6, 1.7, 3.4], "bonds_at_the_saddle": "C–H 1.78 Å", "log10_prefactor": 13.9}, {"step": "(Cp)* → CHCHCHCHCH*", "rev-vdW-DF2": [0.46, 1.84, -6.0, -2.7, -0.4], "r²SCAN+rVV10": [0.33, 1.9, -6.7, -3.3, -0.9], "optB88-vdW": [0.52, 1.81, -5.7, -2.5, -0.2], "RPBE": [0.79, 1.83, -5.9, -2.6, -0.4], "bonds_at_the_saddle": "C–C 2.73 Å", "log10_prefactor": 13.4}], "CO*": [{"step": "CO* → CO(g)", "values": "as above"}, {"step": "CO* → C* + O*", "rev-vdW-DF2": [1.58, 2.48, -13.8, -9.2, -6.0], "r²SCAN+rVV10": [1.52, 2.57, -14.7, -10.0, -6.7], "optB88-vdW": [1.5, 2.41, -13.0, -8.6, -5.5], "RPBE": [1.65, 2.48, -13.8, -9.2, -6.0], "bonds_at_the_saddle": "C–O 2.26 Å", "log10_prefactor": 12.6}]}, "the_precursor_alone": {"about": "One dose and purge of the precursor on the clean face at 400 °C, in rev-vdW-DF2's simulation.", "gases_given_off_less_taken_up_per_nm2": {"CO(g)": 14, "RhCp(CO)2(g)": -7.1, "CpH(g)": 2.8, "H2(g)": 0.78, "C2H2(g)": 0.0075}, "left_on_each_nm2": {"cyclo[CCHCHCHCH]*": 4.0}, "one_of_its_routes": "RhSi(s) + RhCp(CO)2(g) → Rh2Si(s) + 1/2 CpH(g) + 1/2 cyclo[CCHCHCHCH]* + 2 CO(g)", "steps": [{"step": "RhCp(CO)2(g) → RhCp(CO)2*", "values": "as above"}, {"step": "RhCp(CO)2* → RhCp(CO)* + CO*", "values": "as above"}, {"step": "RhCp(CO)* → Rh(Cp)* + CO*", "values": "as above"}, {"step": "Rh(Cp)* → Rh(cyclo[CCHCHCHCH])* + H*", "values": "as above"}, {"step": "Rh(cyclo[CCHCHCHCH])* → Rh* + cyclo[CCHCHCHCH]*", "values": "as above"}, {"step": "cyclo[CCHCHCHCH]* + H* → (Cp)*", "times": "1/2", "values": "as above"}, {"step": "(Cp)* + H* → CpH*", "times": "1/2", "values": "as above"}, {"step": "CpH* → CpH(g)", "times": "1/2", "values": "as above"}, {"step": "CO* → CO(g)", "times": "2", "values": "as above"}, {"step": "Rh* → Rh(s)", "values": "as above"}, {"step": "2 RhSi(s) → Rh2Si(s) + Si*", "times": "1/2", "reaction_energy_eV": {"rev-vdW-DF2": 0.71, "r²SCAN+rVV10": 0.86, "optB88-vdW": 0.68, "RPBE": 0.69}}, {"step": "3/4 Rh(s) + Si* → 1/4 Rh3Si4(s)", "times": "4/3", "reaction_energy_eV": {"rev-vdW-DF2": -0.84, "r²SCAN+rVV10": -1.01, "optB88-vdW": -0.78, "RPBE": -0.84}}, {"step": "2/5 Rh3Si4(s) → 3/5 Rh2Si(s) + Si*", "times": "5/6", "reaction_energy_eV": {"rev-vdW-DF2": 0.3, "r²SCAN+rVV10": 0.43, "optB88-vdW": 0.28, "RPBE": 0.3}}]}, "by_thermodynamics": {"about": "Each reactant's most favourable overall reaction by itself or with the film, whatever its rate, among the calculated solids and this network's gases, by rev-vdW-DF2's free energy at 300 °C.", "RhCp(CO)2": {"reaction": "4 RhSi(s) + RhCp(CO)2(g) → Rh5Si3(s) + SiO2(s) + 23/4 C(s) + 5/4 CH4(g)", "electronic energy, and free energy at 200, 300 and 400 °C with each gas at 1 bar, in eV": {"rev-vdW-DF2": [-7.81, -7.38, -7.29, -7.2], "r²SCAN+rVV10": [-8.4, -7.97, -7.89, -7.79], "optB88-vdW": [-8.09, -7.65, -7.57, -7.48], "RPBE": [-5.85, -5.41, -5.33, -5.24]}, "agreement": "The functionals agree on the sign at 300 °C, where they differ by up to 2.56 eV, or 36% of its mean size."}, "SiCl4": "none", "H2": "none"}, "decomposition_in_the_gas": {"method": "Single points in Gaussian bases in our DFT code, on PBE0-D3(BJ) structures, for the single steps that a search with the learned potential OrbMol-v2 found likeliest. Saddles have transition-state theory's rates, and bonds that break without one a ceiling, from rejoining at every collision. The rates are for 10 Pa of the vapour in 100 Pa of N2, and are forward ones alone, so less is lost where the products rejoin. Surfaces, chains and routes of several steps aren't counted, and can be far faster. Against 5 measured rates of silanes' and aluminium alkyls' eliminations at high pressure, the rates were off by a mean factor of 18.1 in ωB97M-V, 19.8 in PBE0-D3(BJ) and 86.0 in r²SCAN-D4. As free-energy barriers, in ωB97M-V, 8 differences between them of over 0.2 eV (0.68 on average) were 29% off, and 100% had the right sign. So ωB97M-V missed our pass mark (tenfold, with differences under 50% off and 85% right in sign). No transition metal's rate was checked, nor the slowing at low pressure. These rates aren't in the simulation.", "RhCp(CO)2": {"fastest_at_400_°C": "RhCp(CO)2 → RhCp(CO) + CO", "log10 of a ceiling on the calculated channels' forward rate per second at 200, 300 and 400 °C": {"ωB97M-V": [-5.1, -1.1, 1.8], "PBE0-D3(BJ)": [-8.3, -3.7, -0.5], "r²SCAN-D4": [-9.8, -5.0, -1.6], "ωB97M(2)": [-7.9, -3.4, -0.2], "CCSD(T)": [-7.0, -2.6, 0.5]}}, "SiCl4": {"fastest_at_400_°C": "SiCl4 → SiCl3 + Cl", "log10 of a ceiling on the calculated channels' forward rate per second at 200, 300 and 400 °C": {"ωB97M-V": [-33.7, -25.2, -19.3], "PBE0-D3(BJ)": [-31.8, -23.6, -18.0], "r²SCAN-D4": [-31.6, -23.5, -17.9], "ωB97M(2)": [-33.3, -24.9, -19.1], "CCSD(T)": [-32.7, -24.4, -18.6]}}, "H2": {"fastest_at_400_°C": "H2 → 2 H", "log10 of a ceiling on the calculated channels' forward rate per second at 200, 300 and 400 °C": {"ωB97M-V": [-39.8, -31.6, -25.8], "PBE0-D3(BJ)": [-38.0, -30.1, -24.5], "r²SCAN-D4": [-39.4, -31.3, -25.6], "ωB97M(2)": [-39.8, -31.6, -25.8], "CCSD(T)": [-40.2, -31.9, -26.1]}}}}, "simulated_growth": {"about": "Simulated every 25 °C. Growth is the metal's atoms a nm² in the last cycle, and counts from 0.15. It's unlimited, as in chemical vapour deposition, if it's over 30 or if a dose of the precursor by itself still deposits over a quarter as much after 200 to 1,900 s of it, on the shared steps, which lack any traps or routes that this cycle's add. That deposit may then still be changing, by tenfold or more. What one reactant deposits otherwise is named at about that share, and etching is a net loss of the metal. Such rates assume an endless supply of gas. Self-limited growth needn't be saturated, since the cycle may clear the residues that stop a reactant by itself. A window is where growth is self-limited, the metal's share of the deposit is within 9 at.% of the film's, the precursor doesn't go on depositing with its residues, and no foreign solid is named. One is named only if it's favoured at the end of every dose (in unlimited growth, of the precursor's), among the elements and the incomplete set of compounds, nearly all binary, that were calculated. The face also has to hold over one atom a nm² of each of its foreign elements, even if only in whole ligands, so a solid may be favoured within a window too. Of several, the one that gains most for each of its atoms is named, though another may be more stable. All four functionals put every checked deposition from a halide, a carbonyl or RuO4 too far uphill, by about half of its enthalpy's mean size, so a lack of growth, or etching, may be false even where they agree.", "doubt": "The precursor's carbon has no sink in the model's main runs, so any that stays shuts the face, and limits the growth by assumption. A lack of deposition by the precursor alone, or a window's upper end, is therefore no sign that it's stable. In the other limit, if its carbon can also become graphite with no barrier, which may be too easy, the precursor alone first goes on depositing at 625 °C in rev-vdW-DF2. Only bare C atoms and chains become graphite, so any other fragments can jam the face, and delay that by over 100 K.", "rev-vdW-DF2": {"outcomes": {"50 to 250 °C": "no growth of RhSi", "275 to 650 °C": "self-limited growth, off the film's composition"}, "°C": [100, 150, 200, 250, 300, 350, 400], "Rh in a cycle": [0, 0, 0, 0.062, 0.74, 2.4, 3.5], "Si in a cycle": [0, 0, 0, 0.025, 0.13, 0.37, 0.54], "Rh from the precursor alone, with no sink for its carbon": [0, 0.017, 0, 0.029, 0, 0, 0], "Rh from the precursor alone, if its residues can form solids, and its carbon graphite, with no barrier": [0, 0.017, 0, 0.029, 0, 0, 0], "still_changing_in_the_last_cycle": "125 and 250 °C", "C left in broken ligands by its first dose": [11, 8.8, 0.46, 0.74, 6.2, 16, 22], "at_250_°C_where_the_cycles_give_no_growth": {"left_on_each_nm2": {"Rh(Cp)*": 2.8, "Cl*": 1.5, "Rh(cyclo[CCHCHCHCH])*": 0.32}, "most_limiting_step": "Rh(cyclo[CCHCHCHCH])* → Rh* + cyclo[CCHCHCHCH]*, in the dose and purge of H2. Its barrier on the bare face is 1.65 eV. Made ten times faster both ways, it raises the growth a few cycles later from 0.06 to 0.2, the most of 23 tried that pile up no residue. Over the last 20 of 200 more cycles the mean growth is 0.19 with that haste, and 0.055 without. It makes a bare adatom, which real growth may not need."}}, "r²SCAN+rVV10": {"outcomes": {"50 to 300 °C": "no growth of RhSi", "325 to 650 °C": "self-limited growth, off the film's composition"}, "°C": [100, 150, 200, 250, 300, 350, 400], "Rh in a cycle": [0, 0.0067, 0, 0, 0.062, 0.55, 1.1], "Si in a cycle": [0, 0, 0, 0, 0.024, 0.11, 0.29], "Rh from the precursor alone, with no sink for its carbon": [0, 0, 0, 0, 0.028, 0, 0], "Rh from the precursor alone, if its residues can form solids, and its carbon graphite, with no barrier": [0, 0, 0, 0, 0.028, 0, 0], "still_changing_in_the_last_cycle": "300 °C", "C left in broken ligands by its first dose": [4.9, 7.7, 6.3, 0.63, 0.64, 5.0, 16], "at_300_°C_where_the_cycles_give_no_growth": {"left_on_each_nm2": {"Rh(Cp)*": 3.0, "Cl*": 1.1, "Rh(cyclo[CCHCHCHCH])*": 0.12}, "most_limiting_step": "Rh(cyclo[CCHCHCHCH])* → Rh* + cyclo[CCHCHCHCH]*, in the dose and purge of SiCl4. Its barrier on the bare face is 1.78 eV. Made ten times faster both ways, it raises the growth a few cycles later from 0.054 to 0.15, the most of 22 tried that pile up no residue. Over the last 20 of 200 more cycles the mean growth is 0.15 with that haste, and 0.048 without. It makes a bare adatom, which real growth may not need."}}, "optB88-vdW": {"outcomes": {"50 to 250 °C": "no growth of RhSi", "275 to 650 °C": "self-limited growth, off the film's composition"}, "°C": [100, 150, 200, 250, 300, 350, 400], "Rh in a cycle": [0, 0, 0, 0.12, 1.0, 2.8, 4.0], "Si in a cycle": [0, 0, 0, 0.017, 0.11, 0.45, 0.76], "Rh from the precursor alone, with no sink for its carbon": [0, 0, 0, 0.027, 0, 0, 0], "Rh from the precursor alone, if its residues can form solids, and its carbon graphite, with no barrier": [0, 0, 0, 0.027, 0, 0, 0], "earlier_cycles_that_did_grow_where_the_last_doesn't,_if_ten_or_more": {"250 °C": 34}, "C left in broken ligands by its first dose": [8.2, 1.4, 1.0, 1.0, 4.1, 14, 22], "at_250_°C_where_the_cycles_give_no_growth": {"left_on_each_nm2": {"Rh(Cp)*": 2.9, "Cl*": 2.5, "Rh(cyclo[CCHCHCHCH])*": 0.15}, "most_limiting_step": "Rh(Cp)* → Rh(cyclo[CCHCHCHCH])* + H*, in the dose and purge of SiCl4. Its barrier on the bare face is 1.70 eV. Made ten times faster both ways, it raises the growth a few cycles later from 0.12 to 0.26, the most of 22 tried that pile up no residue. Over the last 20 of 200 more cycles the mean growth is 0.25 with that haste, and 0.12 without."}}, "RPBE": {"outcomes": {"50 to 425 °C": "no growth of RhSi", "450 to 575 °C": "no growth of RhSi, with solid C favoured", "600 to 625 °C": "self-limited growth, off the film's composition, with solid C favoured", "650 °C": "self-limited growth, off the film's composition"}, "°C": [100, 150, 200, 250, 300, 350, 400], "Rh in a cycle": [0, 0, 0, 0, 0, 0.021, 0], "Si in a cycle": [0, 0, 0, 0, 0, 0, 0], "Rh from the precursor alone, with no sink for its carbon": [0, 0, 0, 0, 0, 0.0065, 0.018], "Rh from the precursor alone, if its residues can form solids, and its carbon graphite, with no barrier": [0, 0, 0, 0, 0, 0.0065, 0.018], "still_changing_in_the_last_cycle": "375 °C", "earlier_cycles_that_did_grow_where_the_last_doesn't,_if_ten_or_more": {"400 °C": 24}, "C left in broken ligands by its first dose": [0, 0, 0.0094, 0.018, 0.024, 0.038, 0.16], "at_400_°C_where_the_cycles_give_no_growth": {"left_on_each_nm2": {"Rh(Cp)*": 1.7, "Rh*": 0.097, "Rh(cyclo[CCHCHCHCH])*": 0.073}, "most_limiting_step": "The face is still slowly filling with C, of which the doses remove less than they bring."}}, "rev-vdW-DF2, if every adsorbate crowds every other": {"50 to 250 °C": "no growth of RhSi", "275 to 650 °C": "self-limited growth, off the film's composition"}, "rev-vdW-DF2, if a metal atom can join or leave the film with one halogen, as at a kink": {"50 to 250 °C": "no growth of RhSi", "275 to 650 °C": "self-limited growth, off the film's composition"}}, "one_simulated_cycle": {"about": "Cycle 85 of rev-vdW-DF2's simulation at 350 °C, on each nm². Only the largest amounts are given.", "doses": [{"dose": "RhCp(CO)2", "gases_given_off_less_taken_up": {"CO(g)": 4.9, "RhCp(CO)2(g)": -2.4, "H2(g)": 0.93, "CpH(g)": 0.28}, "left_after_its_purge": {"Rh(cyclo[CCHCHCHCH])*": 3.0, "Cl*": 0.062, "Rh*": 0.061}, "change_in_solids": {"Rh(s)": 0.33}}, {"dose": "SiCl4", "gases_given_off_less_taken_up": {"SiCl4(g)": -0.37, "H2(g)": 0.0052}, "left_after_its_purge": {"Rh(cyclo[CCHCHCHCH])*": 3.0, "Cl*": 1.6, "Rh*": 0.061}, "change_in_solids": {"Rh(s)": -0.74, "Rh2Si(s)": 0.37}}, {"dose": "H2", "gases_given_off_less_taken_up": {"H2(g)": -2.9, "CpH(g)": 2.1, "HCl(g)": 1.5}, "left_after_its_purge": {"Rh(cyclo[CCHCHCHCH])*": 0.89, "Cl*": 0.063, "Rh*": 0.061}, "change_in_solids": {"Rh(s)": 2.1}}]}, "simulated_window_up_to_400_°C": {"rev-vdW-DF2": "none", "r²SCAN+rVV10": "none", "optB88-vdW": "none", "RPBE": "none", "agreement": "No functional has one.", "rev-vdW-DF2, if every adsorbate crowds every other": "none", "rev-vdW-DF2, if a metal atom can join or leave the film with one halogen, as at a kink": "none", "self-limited growth, without the window's other conditions": {"rev-vdW-DF2": "275 to 400 °C", "r²SCAN+rVV10": "325 to 400 °C", "optB88-vdW": "275 to 400 °C", "RPBE": "none"}}}